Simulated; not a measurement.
{"formula": "C10H7NS", "space_group": "P-1", "property": "band gap", "method": {"name": "HSE06, without phonons or spin–orbit coupling, but for the values that name the coupling", "program": "dft", "known_error": "In our tests on crystals of molecules or rare-gas atoms, HSE06's gap was 2 to 4.6 eV narrower than our G₀W₀'s and 3.8 narrower than one measured band gap, though 0.3 above one edge of absorption."}, "notes": ["HSE06's band edges were sought on its k-mesh, at points where the ground state's bands lie at or near their edges, and where its own levels pointed to a narrower gap. So a place that symmetry doesn't fix is usually taken from those bands, and is only rough.", "Coordinates of k are in the reciprocal axes of the conventional cell."], "structure": {"cell": {"a": 6.865, "b": 7.216, "c": 9.345, "alpha": 68.33, "beta": 71.74, "gamma": 85.12}, "sites": [["C", "2i", -0.0045, 0.176, 0.309], ["C", "2i", 0.0338, 0.7102, 0.0997], ["C", "2i", 0.0366, 0.2032, 0.1468], ["C", "2i", 0.1151, 0.7331, 0.9321], ["C", "2i", 0.1506, 0.6462, 0.2082], ["C", "2i", 0.1699, 0.2451, 0.854], ["C", "2i", 0.2009, 0.7883, 0.6071], ["C", "2i", 0.2984, 0.2539, 0.6911], ["C", "2i", 0.3122, 0.6992, 0.8451], ["C", "2i", 0.3536, 0.7276, 0.6835], ["H", "2i", 0.1147, 0.1329, 0.3673], ["H", "2i", 0.2347, 0.8028, 0.482], ["H", "2i", 0.2193, 0.3324, 0.6021], ["H", "2i", 0.3306, 0.1036, 0.6891], ["H", "2i", 0.4299, 0.6488, 0.9046], ["H", "2i", 0.4453, 0.3313, 0.6568], ["H", "2i", 0.5053, 0.6976, 0.6173], ["N", "2i", 0.2482, 0.5926, 0.2964], ["S", "2i", 0.2688, 0.1737, 0.0142]], "relaxed_in": "r²SCAN+rVV10", "starting_structure": "a measured one from the Crystallography Open Database"}, "values": {"band_gap_eV": 4.04, "gap_type": "indirect", "valence_top_at": "zone-boundary point k = (0, 0.5, 0.5)", "conduction_bottom_at": "near k = (−0.06, 0.24, 0.01)", "least_direct_gap_eV": 4.1, "least_direct_gap_at": "zone-boundary point k = (0, 0.5, 0)", "band_gap_with_spin_orbit_eV": 4.04}, "ground_state": {"method": "r²SCAN+rVV10", "program": "dft", "energy_above_hull_meV_per_atom": 214, "band_gap_eV": 3.34, "magnetic_order": "none"}, "notes_on_the_results": {"notes": ["Spin–orbit coupling doesn't change the gap in r²SCAN on this structure, and so is taken not to change HSE06's."]}, "run_times": {"this_property": ["HSE06 single point with band energies (38 atoms, 12 k-points, bands at 5 k-points): 16 s on 16 vCPUs (AMD EPYC).", "r²SCAN single point, 2 runs (38 atoms): 8 s (36 k-points) and 14 s (112 k-points) on 16 vCPUs (AMD EPYC).", "r²SCAN single point with band energies, 4 runs (38 atoms, 36 k-points): from 6 s (bands at 30 k-points) to 8 s (bands at 53 k-points) on 16 vCPUs (AMD EPYC), summing to 29 s.", "r²SCAN+SOC single point with band energies (38 atoms, 36 k-points, with a search for the band edges over many further k-points): 13 s on 16 vCPUs (AMD EPYC).", "Together these used 21 vCPU-minutes.", "Of these, the runs added for a study of the band edges with spin–orbit coupling (methods run: r²SCAN, r²SCAN+SOC) used 17 vCPU-minutes.", "A calculation may also rest on runs that weren't added for it."]}}